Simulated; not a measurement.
{"step": "RuF* → Ru* + F*", "face": "RuAl(110)", "about": "Part of a network of reactions for the thermal atomic layer deposition of RuAl on itself. The slab was cut from the crystal at rev-vdW-DF2's lattice (a = 2.993 Å), and is 6.3 Å thick, with its lowest 50% of atoms held and Al and Ru outermost. In rev-vdW-DF2 its surface energy is 42% above that of the lowest face that was tried, (100), at chemical potentials midway between those of the film's equilibria with its two neighbouring solids. In rev-vdW-DF2's tests of this slab with Cl, CO and an adatom, a finer k-mesh than the energies' moved an energy of adsorption by up to 0.007 eV (0.4%), a wider cell (where the site was the same) by 0.01 eV (0.6%), and more held layers by 0.05 eV (2.7%), where the percentages are of those energies' mean size. The clean slab has no moment in rev-vdW-DF2, but r²SCAN+rVV10 has a magnetic state that is 1 meV an atom lower, which isn't used.", "method": "Plane-wave PAW DFT in our DFT code. rev-vdW-DF2 made the structures and vibrations, from starts that learned potentials proposed, and r²SCAN+rVV10, optB88-vdW and RPBE are single points on those structures. optB88-vdW is close kin to rev-vdW-DF2, so their agreement shows little, and RPBE has no dispersion, so it binds large fragments too weakly. A star marks what is adsorbed. Each fragment is alone in its cell on a clean face, where a film that grows is crowded and rough. Energies are electronic, with no zero-point energy unless they say so. The slab is Al32Ru32, with its lowest 32 atoms held, in a cell of 1.01 nm² by 22.5 Å, with a dipole correction. Its k-mesh is 2×2 shifted for structures and 3×3 for energies, which are extrapolated from a Gaussian smearing of 0.2 eV. Each energy had a search for lower electronic states. rev-vdW-DF2's also tested for a magnet, and the other methods have spin only where it found one. Wavenumbers are with the slab held still, so by the reduced mass the stretch of a bond to one of its atoms is too low, by up to about half where that atom is much the lighter. Reactants and products are each at their lowest found, and apart, from runs that aren't among those timed here. Atoms count as bonded within 1.22 times the sum of their covalent radii plus 0.1 Å, and hollows of different stacking aren't told apart.", "search": "The learned potential PET-MAD began 18 scans and 40 guesses with the bonds half made, and refined the lowest, which it also tried at 24 other places. Another learned potential climbed from 32 copies of the lowest tops. DFT tried 2 of the lowest paths, and a lower one may exist. Moves between sites and conformers are taken to be faster than the step. One calculator jumped between all these structures, which is the likely cause of any warning on its trajectory's energy.", "known_errors": ["Against 15 barriers of small molecules on Ru, Rh, Ir and NiAl, derived from measurements (three are those of functionals that match molecular beams, one of them RPBE), the mean absolute error was 0.41 eV (46% of the mean size) in rev-vdW-DF2, 0.50 (55%) in r²SCAN+rVV10, 0.35 (39%) in optB88-vdW and 0.16 (18%) in RPBE. On average rev-vdW-DF2 put the 7 from the gas 0.56 eV (77%) too low, the 5 splittings on the surface 0.29 eV (31%) too low and the 3 recombinations 0.28 eV (22%) too high. In rev-vdW-DF2, 29 differences between them of over 0.2 eV (0.87 on average) were 58% off, and 86% had the right sign. So rev-vdW-DF2 missed our pass mark (0.2 eV and 25%, with differences under 50% off and 85% right in sign). RPBE met it. Trends between faces are barely tested. No measured case had a halogen, a precursor or a large ligand, or was on Mo or a silicide.", "In all 26 whole reactions that were checked against tabulated enthalpies (of metal halides, carbonyls and RuO₄), all four methods put the way from the gaseous precursor to the film too far uphill, by a mean 1.6 to 1.9 eV a molecule (47% to 57% of the mean size). Their spread doesn't show this error, and how it's shared among the steps is unknown.", "A random 162 steps were searched again on PET-MAD alone, about three times as hard and from another seed. In rev-vdW-DF2 its top was over 0.1 eV lower (about 14% of a typical barrier) in 24, and that much higher in 11. Only 10 of the lower ones were converged saddles that lead to the products, and those were at most 0.5 eV lower.", "As a test of the program alone, VASP made r²SCAN+rVV10 single points on the same structures for 1099 steps of smaller fragments without spin. Its barriers differed from our DFT code's by a mean 0.004 eV (0.6% of their mean size), and by at most 0.03."], "outcome": "The top is a saddle that was converged on DFT's forces, with a negative curvature along its mode. DFT relaxations from its two sides gave the structures before and after it. Those could stop at 0.05 eV/Å, so either may be a shelf and no true minimum.", "top_above_the_reactants_eV": {"rev-vdW-DF2": 0.42, "r²SCAN+rVV10": 0.42, "optB88-vdW": 0.34, "RPBE": 0.55, "range": "0.21 eV, 49% of their mean size (0.08 eV without RPBE)"}, "reaction_energy_eV": {"rev-vdW-DF2": 0.22, "r²SCAN+rVV10": 0.26, "optB88-vdW": 0.17, "RPBE": 0.47, "range": "0.30 eV, 107% of their mean size (0.09 eV without RPBE)", "signs": "agree"}, "rates": {"about": "By transition-state theory, at kT/h over the highest in free energy of the top and the two sides, with no tunnelling, diffusion or count of equivalent paths. Where two fragments meet, a constant is per site, and is to be multiplied by both coverages. The adsorbate's atoms vibrate harmonically on a rigid slab, with imaginary modes and those under 50 cm⁻¹ raised to that, which understates the entropy of what is loosely bound.", "°C": [200, 300, 400], "forward": {"rev-vdW-DF2_zero_point_change_to_the_top_eV": -0.01, "rev-vdW-DF2_prefactor_over_the_top_at_300_°C_per_s": "2.0e+12", "log10_rate_constant_per_s": {"rev-vdW-DF2": [8.0, 8.8, 9.3], "r²SCAN+rVV10": [8.0, 8.8, 9.3], "optB88-vdW": [8.8, 9.4, 9.9], "RPBE": [6.6, 7.6, 8.3], "range": [2.2, 1.8, 1.6], "range_without_RPBE": [0.8, 0.6, 0.6]}}, "backward": {"rev-vdW-DF2_zero_point_change_to_the_top_eV": 0.0, "rev-vdW-DF2_prefactor_over_the_top_at_300_°C_per_s": "3.7e+12", "log10_rate_constant_per_s": {"rev-vdW-DF2": [10.5, 10.9, 11.1], "r²SCAN+rVV10": [10.9, 11.2, 11.4], "optB88-vdW": [10.7, 11.1, 11.3], "RPBE": [11.8, 11.9, 12.0], "range": [1.3, 1.0, 0.9], "range_without_RPBE": [0.4, 0.3, 0.3]}}}, "in_rev-vdW-DF2": {"apart": {"RuF*": "Ru to 2 Al and 2 Ru", "Ru*": "Ru to 2 Al and 2 Ru", "F*": "F to 2 Al"}, "along_the_path": {"before": {"eV_against_the_top_on_the_structures_mesh": -0.03, "parting_Ru1–F2_Å": 2.22, "bonded": "Ru to 2 Al and 2 Ru; F to 1 Al"}, "top": {"eV_against_the_top_on_the_structures_mesh": 0.0, "parting_Ru1–F2_Å": 2.63, "bonded": "Ru to 2 Al and 2 Ru; F to 1 Al"}, "after": {"eV_against_the_top_on_the_structures_mesh": -0.1, "parting_Ru1–F2_Å": 3.33, "bonded": "Ru to 2 Al and 2 Ru; F to 1 Al"}}, "at_the_top": {"bonds_to_the_slab_Å": {"Ru1–Ru(s)": [2.33, 2.33], "Ru1–Al(s)": [2.49, 2.71], "F2–Al(s)": [1.76]}, "bader_charge_e": -1.39, "bader_charges_e": {"Ru1": -0.52, "F2": -0.87}, "work_function_eV": {"clean": 4.91, "with_it": 4.92}, "d_band_centre_of_the_bonded_atoms_when_clean_eV": -0.83, "largest_move_of_a_slab_atom_Å": 0.32, "wavenumbers_cm-1": "12 68 96 134 210 471", "structure_Å": "Ru1 0.00 0.00 1.57; F2 -2.11 1.49 2.06; Al(s) 1.66 -1.17 0.12; Al(s) -1.96 1.39 0.31; Ru(s) 0.77 1.44 -0.10; Ru(s) -1.10 -1.20 -0.10"}}, "doubts": ["Some of these results are doubtful; see the notes after them."], "notes_on_the_results": {"doubts": ["On a rigid slab the saddle has no imaginary mode, so its lowest one is left out of the rates."]}, "run_times": ["a search for a fragment's poses with the learned potential PET-MAD (66 atoms): 118 s on 16 vCPUs (AMD EPYC).", "a search for a step's saddles with the learned potential PET-MAD (66 atoms): 691 s on 16 vCPUs (AMD EPYC).", "rev-vdW-DF2 search for a saddle and its ends in our DFT code, with the learned potential PET-MAD choosing the steps, 2 runs (66 atoms): 183 to 276 s each on 16 vCPUs (AMD EPYC, Intel Xeon).", "rev-vdW-DF2 relaxation of a slab in our DFT code (64 atoms): 22 s on 16 vCPUs (AMD EPYC).", "rev-vdW-DF2 single point on a slab in our DFT code, with a search for lower electronic states, 3 runs (64 to 66 atoms): 40 to 731 s each on 16 vCPUs (Intel Xeon).", "r²SCAN+rVV10 single point on a slab in our DFT code, with a search for lower electronic states, 2 runs (64 to 66 atoms): 60 to 75 s each on 16 vCPUs (AMD EPYC).", "optB88-vdW single point on a slab in our DFT code, with a search for lower electronic states, 2 runs (64 to 66 atoms): 61 to 75 s each on 16 vCPUs (Intel Xeon).", "RPBE single point on a slab in our DFT code, with a search for lower electronic states, 2 runs (64 to 66 atoms): 22 to 28 s each on 16 vCPUs (Intel Xeon).", "searches for saddles and their ends with a learned potential, and not DFT (66 atoms): 5 s on one shared H100.", "rev-vdW-DF2 force constants of an adsorbate by finite differences in our DFT code (66 atoms): 75 s on 16 vCPUs (AMD EPYC)."]}